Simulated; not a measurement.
{"step": "Co(acac)3* → Co(acac)2* + acac*", "covered_by": "Si*, 22 in the cell, or 14.1 a nm²", "abbreviations": {"acac": "acetylacetonate, C5H7O2"}, "face": "CoSi(100)", "about": "Part of a network of reactions for the thermal atomic layer deposition of CoSi on itself. The slab was cut from the crystal at rev-vdW-DF2's lattice (a = 4.419 Å), and is 7.5 Å thick, with its lowest 50% of atoms held and Co and Si outermost. In rev-vdW-DF2 it had the lowest surface energy, by only 1 to 3%, of 29 endings of 6 low-index faces that aren't polar, each in its smallest cell, at chemical potentials midway between those of the film's equilibria with its two neighbouring solids. In rev-vdW-DF2's tests of this slab with Cl, CO and an adatom, a finer k-mesh than the energies' moved an energy of adsorption by up to 0.008 eV (0.5%), a wider cell (where the site was the same) by 0.005 eV (0.3%), and more held layers by 0.01 eV (0.7%), where the percentages are of those energies' mean size. The clean slab has no moment in rev-vdW-DF2, but r²SCAN+rVV10 has a magnetic state that is 20 meV an atom lower, which isn't used.", "method": "Plane-wave PAW DFT in our DFT code. rev-vdW-DF2 made the structures and vibrations, from starts that learned potentials proposed, and r²SCAN+rVV10, optB88-vdW and RPBE are single points on those structures. optB88-vdW is close kin to rev-vdW-DF2, so their agreement shows little. RPBE has no dispersion, so it binds large fragments too weakly, to the slab and to each other. A star marks what is adsorbed. Energies are electronic, with no zero-point energy unless they say so. PET-MAD ran with D3 dispersion. The slab is Co64Si64, with its lowest 64 atoms held, in a cell of 1.56 nm² by 30 Å, with a dipole correction. Its k-mesh is 2×2 shifted for structures and 2×2 shifted for energies, which are extrapolated from a Gaussian smearing of 0.2 eV. Each energy had a search for lower electronic states. rev-vdW-DF2's also tested for a magnet, and the other methods have spin only where it found one. In a bond or a structure the slab's atoms are marked (s) and the layer's (l), and z is from the slab's highest atom under the layer alone. Atoms count as bonded within 1.22 times the sum of their covalent radii plus 0.1 Å, and hollows of different stacking aren't told apart. Wavenumbers are with the slab held still, so by the reduced mass the stretch of a bond to one of its atoms is too low, by up to about half where that atom is much the lighter. The layer is held still too, so the stretch of a heavy atom's bond to one of its light atoms can be several times too low. The layer serves as the surface. Its atoms stay near their places in the lowest arrangement found in which all touch the slab, and none of the slab's moves by over about 1.8 Å. Each energy is taken against that layer alone. Whatever the equation names is added to the whole layer. Whether such a layer would form, or last at a process's temperature, isn't tested here. Each reactant and product is at its lowest found, in a cell of its own with the whole layer. But Co(acac)3* was sought by landing the free molecule, so a lower form may lie behind a barrier. A path may pass through such a form, and the values still count from the given one.", "the_layer_alone_in_rev-vdW-DF2": {"copies_by_their_bonds": {"Si to 1 Co and 1 Si": 10, "Si to 2 Co and 2 Si": 4, "Si to 2 Co and 3 Si": 2, "Si to 1 Co": 2, "Si to 2 Co and 1 Si": 2, "Si to 1 Si": 2}, "contacts_of_bonding_length_between_copies": {"Si–Si": 30}}, "search": "The learned potential PET-MAD began 32 scans, and refined the lowest. DFT tried 2 of its lowest paths, and a lower one may exist. Moves between sites are taken to be faster than the step.", "known_errors": ["Against 15 barriers of small molecules on Ru, Rh, Ir and NiAl, derived from measurements (three are those of functionals that match molecular beams, one of them RPBE), the mean absolute error was 0.41 eV (46% of the mean size) in rev-vdW-DF2, 0.50 (55%) in r²SCAN+rVV10, 0.35 (39%) in optB88-vdW and 0.16 (18%) in RPBE. On average rev-vdW-DF2 put the 7 from the gas 0.56 eV (77%) too low, the 5 splittings on the surface 0.29 eV (31%) too low and the 3 recombinations 0.28 eV (22%) too high. In rev-vdW-DF2, 29 differences between them of over 0.2 eV (0.87 on average) were 58% off, and 86% had the right sign. So rev-vdW-DF2 missed our pass mark (0.2 eV and 25%, with differences under 50% off and 85% right in sign). RPBE met it. Trends between faces are barely tested. No measured case had a halogen, a precursor or a large ligand, or was on Mo or a silicide.", "In all 26 whole reactions that were checked against tabulated enthalpies (of metal halides, carbonyls and RuO₄), all four methods put the way from the gaseous precursor to the film too far uphill, by a mean 1.6 to 1.9 eV a molecule (47% to 57% of the mean size). Their spread doesn't show this error, and how it's shared among the steps is unknown.", "That check is of clean faces. Among spectators only two values were checked, water's binding among O on Ru and CO's barrier to burning among O on Rh (with 0.44 of a layer, against the measured 0.5), and the mean absolute error was 0.18 eV (20% of the mean size) in rev-vdW-DF2, 0.33 (37%) in r²SCAN+rVV10, 0.18 (21%) in optB88-vdW and 0.27 (30%) in RPBE. These are too few for a pass.", "A lower arrangement may exist. A fragment that is no step's reactant has seldom had such a start.", "Of 161 random states and tops on covered faces, a search twice as long from another seed found one lower by over 0.1 eV for 29 (18%), by 1.12 eV at most, and only a higher one for 25. It found one for 1 of the 2 that had none.", "In 14 random cases with no spin in the narrower cells, VASP's r²SCAN+rVV10 gave the saddles' heights over their two ends within 0.008 eV of this program's on average (1.0% of their mean size), and 0.04 eV at worst."], "outcome": "The top is a saddle that was converged on DFT's forces, with a negative curvature along its mode. DFT relaxations from its two sides gave the structures before and after it. Those could stop at 0.05 eV/Å, so either may be a shelf and no true minimum.", "top_above_the_reactants_eV": {"covered": {"rev-vdW-DF2": 0.16, "r²SCAN+rVV10": 0.51, "optB88-vdW": 0.16, "RPBE": -0.46, "range": "0.97 eV, 301% of their mean size (0.35 eV without RPBE)"}}, "top_above_the_free_molecule_eV": {"covered": {"rev-vdW-DF2": -0.65, "r²SCAN+rVV10": -0.35, "optB88-vdW": -1.02, "RPBE": 1.4, "range": "2.42 eV, 283% of their mean size (0.67 eV without RPBE)", "signs": "differ, but only by RPBE's"}}, "rates": {"about": "By transition-state theory, at kT/h over the highest in free energy of the top and the two sides, with no tunnelling, diffusion or count of equivalent paths. Where two fragments meet, a constant is per site, and is to be multiplied by both coverages. The adsorbate's atoms vibrate harmonically on a rigid slab, with imaginary modes and those under 50 cm⁻¹ raised to that, which understates the entropy of what is loosely bound. They leave out the layer's own vibrations and the entropy of its arrangements. The products apart have no energy here, so no rise to them is counted.", "°C": [200, 300, 400], "forward": {"rev-vdW-DF2_zero_point_change_to_the_top_eV": -0.08, "rev-vdW-DF2_prefactor_over_the_top_at_300_°C_per_s": "1.2e+15", "log10_rate_constant_per_s": {"rev-vdW-DF2": [13.0, 13.1, 13.1], "r²SCAN+rVV10": [10.4, 11.3, 12.0], "optB88-vdW": [13.0, 13.1, 13.1], "RPBE": [13.0, 13.1, 13.1], "range": [2.6, 1.8, 1.1], "range_without_RPBE": [2.6, 1.8, 1.1]}}, "from_the_gas": {"about": "Of an ideal gas that is trapped at every collision, and then either leaves or takes this step, on 15 sites a nm².", "collisions_per_site_and_s_at_10_Pa": [4300.0, 3900.0, 3600.0], "log10_chance_per_collision": {"rev-vdW-DF2": [-0.2, -1.1, -2.0], "r²SCAN+rVV10": [-1.8, -2.5, -2.9], "optB88-vdW": [0.0, 0.0, -0.1], "RPBE": [-28.2, -24.7, -22.1], "range": [28.2, 24.7, 22.0], "range_without_RPBE": [1.8, 2.5, 2.8]}}}, "in_rev-vdW-DF2": {"apart": {"Co(acac)3*": "O to 1 Si (×2); C to 1 Si", "Co(acac)2*": "Co to 1 Si; C to 1 Si (×2); O to 1 Si"}, "along_the_path": {"before": {"eV_against_the_top_on_the_structures_mesh": -0.02, "parting_Co1–O7_Å": 2.22, "bonded": "O to 1 Si (×2)"}, "top": {"eV_against_the_top_on_the_structures_mesh": 0.0, "parting_Co1–O7_Å": 2.23, "bonded": "O to 1 Si (×2)"}, "after": {"eV_against_the_top_on_the_structures_mesh": -0.34, "parting_Co1–O7_Å": 2.59, "bonded": "O to 1 Si (×3)"}}, "at_the_top": {"bonds_to_the_slab_Å": {"O15–Si(l)": [1.73], "O21–Si(l)": [1.76]}, "own_bonds_Å": {"C2–C6": 1.51, "C6–O7": 1.26, "C6–C8": 1.44, "C8–C10": 1.37, "C10–C11": 1.49, "C10–O15": 1.33, "C16–C20": 1.49, "Co1–O21": 1.92, "C20–O21": 1.39, "C20–C22": 1.39, "C22–C24": 1.42, "C24–C25": 1.5, "Co1–O29": 1.91, "C24–O29": 1.28, "C30–C34": 1.5, "Co1–O35": 1.84, "C34–O35": 1.29, "C34–C36": 1.4, "C36–C38": 1.4, "C38–C39": 1.51, "Co1–O43": 1.84, "C38–O43": 1.29}, "bader_charge_e": -1.33, "bader_charges_e": {"Co1": 1.17, "C2": -0.01, "C6": 0.84, "O7": -1.15, "C8": -0.04, "C10": 0.61, "C11": 0.03, "O15": -1.34, "C16": 0.02, "C20": 0.44, "O21": -1.32, "C22": -0.03, "C24": 0.77, "C25": 0.01, "O29": -1.06, "C30": 0.01, "C34": 0.72, "O35": -1.09, "C36": -0.06, "C38": 0.72, "C39": 0.02, "O43": -1.07}, "work_function_eV": {"the_layer_alone": 4.49, "with_it": 3.58}, "moment_of_the_cell_μB": 0.54, "wavenumbers_cm-1": "85i 32 37 45 48 53 61 65 69 72 78 82 86 96 98 111 117 126 142 149 156 171 173 184 187 193 209 218 224 255 262 275 306 326 346 367 371 390 414 427 464 475 502 513 530 538 573 587 612 634 641 650 670 682 701 767 785 865 890 910 921 934 938 978 984 986 987 993 998 1005 1006 1009 1012 1012 1017 1120 1159 1174 1203 1216 1272 1324 1326 1337 1343 1345 1349 1349 1351 1385 1393 1397 1408 1410 1411 1414 1415 1419 1421 1424 1426 1439 1453 1479 1508 1511 1524 1569 2881 2911 2919 2920 2920 2951 2970 2976 2981 2986 2990 3003 3035 3036 3036 3037 3043 3047 3073 3088 3107", "structure_Å": "Co1 0.00 0.00 5.68; C2 3.93 1.14 4.84; H3 3.41 2.07 4.57; H4 4.26 1.20 5.89; H5 4.83 1.02 4.22; C6 2.99 -0.03 4.66; O7 1.79 0.19 4.36; C8 3.53 -1.35 4.89; H9 4.50 -1.39 5.40; C10 2.95 -2.55 4.57; C11 3.51 -3.86 5.02; H12 2.73 -4.43 5.54; H13 3.81 -4.46 4.15; H14 4.37 -3.73 5.69; O15 1.87 -2.69 3.79; C16 -3.42 0.11 5.35; H17 -4.03 -0.14 6.23; H18 -4.05 -0.02 4.44; H19 -3.11 1.16 5.39; C20 -2.23 -0.78 5.28; O21 -1.28 -0.44 4.31; C22 -2.12 -2.04 5.85; H23 -2.99 -2.51 6.30; C24 -0.83 -2.63 5.95; C25 -0.63 -4.10 6.07; H26 -1.55 -4.61 6.39; H27 -0.34 -4.51 5.08; H28 0.19 -4.32 6.77; O29 0.21 -1.88 5.94; C30 -0.31 4.12 5.55; H31 0.17 4.34 4.58; H32 -0.04 4.91 6.26; H33 -1.40 4.13 5.38; C34 0.12 2.76 6.03; O35 -0.39 1.77 5.39; C36 1.02 2.63 7.09; H37 1.40 3.53 7.56; C38 1.42 1.39 7.62; C39 2.34 1.33 8.81; H40 1.81 0.86 9.66; H41 2.69 2.32 9.11; H42 3.20 0.69 8.58; O43 1.06 0.24 7.16; Si(l) 1.56 -1.92 2.27; Si(l) -1.44 -0.20 2.58"}}, "notes": ["On the clean face's lowest proposed path DFT found no saddle, as it only rises towards the products, so there is no top to compare.", "Co(acac)3* is taken as it lands from the gas, with no full bond from its Co to the slab. A form with one may be much lower, and may be the one in which it lands on another face.", "Where a top lies below the reactants or the products, the barrier is only the rise to the higher of those.", "In RPBE the reactant lies above the free molecule at this structure, so barriers and rates from that state mean little there."], "doubts": ["Some of these results are doubtful; see the notes after them."], "notes_on_the_results": {"doubts": ["Co(acac)3* moves an atom of the slab or the layer by 0.8 Å, so it doesn't simply lie on the face as that was cut.", "Co(acac)3* has a moment, but r²SCAN+rVV10 would make the whole slab a magnet. So that method ran without spin, and its energy includes rev-vdW-DF2's change with spin, of -0.00 eV.", "Co(acac)2* moves distant atoms of the slab or the layer by up to 0.44 Å, so its energy may include a change of the face itself.", "In rev-vdW-DF2 1 of 4 starts of Co(acac)2* didn't stay as they were. The lowest of those moved an atom of the surface by 2.0 Å, 0.15 eV above the given state.", "The top has a moment, but r²SCAN+rVV10 would make the whole slab a magnet. So that method ran without spin, and its energy includes rev-vdW-DF2's change with spin, of -0.07 eV."]}, "run_times": ["a search for a fragment's layers with the learned potential PET-MAD (160 atoms): 7,965 s on 16 vCPUs (AMD EPYC).", "anneals by molecular dynamics, and relaxations with a learned potential, and not DFT (150 atoms): 121 s on one shared H100.", "relaxations with a learned potential, and not DFT (150 atoms): 2 s on one shared H100.", "rev-vdW-DF2 relaxation of a slab in our DFT code, 4 runs (150 atoms): 144 to 285 s each on 16 vCPUs (AMD EPYC).", "rev-vdW-DF2 single point on a slab in our DFT code, with a search for lower electronic states, 5 runs (150 to 193 atoms): 52 to 1,155 s each on 16 vCPUs (AMD EPYC, Intel Xeon).", "a search for a fragment's poses with the learned potential PET-MAD (193 atoms): 3,275 s on 16 vCPUs (Intel Xeon).", "a search for a step's saddles with the learned potential PET-MAD (193 atoms): 6,169 s on 16 vCPUs (Intel Xeon).", "rev-vdW-DF2 search for a saddle and its ends in our DFT code, with the learned potential PET-MAD choosing the steps (193 atoms): 6,057 s on 16 vCPUs (Intel Xeon).", "r²SCAN+rVV10 single point on a slab in our DFT code, with a search for lower electronic states, 2 runs (150 to 193 atoms): 496 to 510 s each on 16 vCPUs (Intel Xeon).", "optB88-vdW single point on a slab in our DFT code, with a search for lower electronic states, 2 runs (150 to 193 atoms): 60 to 842 s each on 16 vCPUs (AMD EPYC, Intel Xeon).", "RPBE single point on a slab in our DFT code, with a search for lower electronic states, 2 runs (150 to 193 atoms): 80 to 1,070 s each on 16 vCPUs (AMD EPYC, Intel Xeon).", "rev-vdW-DF2 force constants of an adsorbate by finite differences in our DFT code, 8 runs (193 atoms): 1,828 to 5,403 s each on 16 vCPUs (AMD EPYC, Intel Xeon)."]}